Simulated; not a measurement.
{"formula": "NiPdCu6", "space_group": "P4/mmm", "property": "plasma frequency and Fermi velocity", "method": {"name": "r²SCAN", "program": "The DFT code and BoltzTraP2 26.3.1", "known_error": "In our tests on 28 metals, its plasma frequencies missed the measured ones by 13% in the median and were mostly too high, most of all in the magnets Fe and FeSn, at 1.7 and 2.6 times the measured."}, "notes": ["BoltzTraP2 interpolated the bands from 500 irreducible k-points. The sums over the Fermi surface are at 300 K, without spin–orbit coupling. The plasma frequency is Drude's, unscreened. All electrons are taken to have one mean free path λ, which isn't calculated. Correlations that make electrons heavier are left out."], "structure": {"cell": {"a": 3.616, "c": 7.197}, "sites": [["Ni", "1a", 0, 0, 0], ["Pd", "1b", 0, 0, 0.5], ["Cu", "1c", 0.5, 0.5, 0], ["Cu", "1d", 0.5, 0.5, 0.5], ["Cu", "4i", 0, 0.5, 0.2391]], "relaxed_in": "r²SCAN", "starting_structure": "a calculated one from the Alexandria database"}, "values": {"plasma_frequency_eV": 6.38, "rms_fermi_velocity_1e5_m_per_s": 6.66, "resistivity_times_mean_free_path_1e-16_ohm_m2": 8.55, "lowest_plasma_frequency_eV": 6.37, "highest_plasma_frequency_eV": 6.38, "resistivity_times_mean_free_path_along_best_axis_1e-16_ohm_m2": 8.32, "resistivity_times_mean_free_path_along_worst_axis_1e-16_ohm_m2": 8.67}, "ground_state": {"method": "r²SCAN", "program": "dft", "energy_above_hull_meV_per_atom": 23, "magnetic_order": "none"}, "notes_on_the_results": {"notes": ["The plasma frequency is 6.38 eV in the ab plane and 6.37 along c, with a root mean square of 6.38. On their own k-mesh, these sums have 0.41 states per eV and atom at the Fermi level.", "The resistivity times λ is 8.67 × 10⁻¹⁶ Ω m² in the ab plane and 8.32 along c, with a harmonic mean of 8.55."]}, "run_times": {"this_property": ["r²SCAN single point with band energies, 2 runs (8 atoms, 486 k-points): 23 s (bands at 216 k-points) and 25 s (bands at 90 k-points) on 4 vCPUs (AMD EPYC).", "r²SCAN single point with band energies, 3 runs (8 atoms, 486 k-points): from 11 s (bands at 320 k-points) to 17 s (bands at 500 k-points) on 16 vCPUs (AMD EPYC), summing to 42 s.", "BoltzTraP2, band interpolation and Boltzmann transport, 3 runs (8 atoms, 7 bands): from 11 s (90 irreducible k-points) to 16 s (216 irreducible k-points) on 4 vCPUs (AMD EPYC), summing to 40 s.", "Together these used 17 vCPU-minutes."]}}